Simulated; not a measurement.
{"formula": "C4H6O3", "space_group": "P2_1/c", "property": "band gap", "method": {"name": "HSE06, without phonons or spin–orbit coupling, but for the values that name the coupling", "program": "dft", "known_error": "In our tests on crystals of molecules or rare-gas atoms, HSE06's gap was 2 to 4.6 eV narrower than our G₀W₀'s and 3.8 narrower than one measured band gap, though 0.3 above one edge of absorption."}, "notes": ["Coordinates of k are in the reciprocal axes of the conventional cell."], "caution": "The crystal's structure or ground state is in some doubt; see the notes after the results.", "structure": {"cell": {"a": 5.952, "b": 11.22, "c": 7.704, "beta": 126.14}, "sites": [["C", "4e", 0.0758, 0.2123, 0.3257], ["C", "4e", 0.1178, 0.0938, 0.2585], ["C", "4e", 0.2312, 0.7367, 0.3094], ["C", "4e", 0.291, 0.5274, 0.2664], ["H", "4e", 0.0574, 0.0952, 0.0942], ["H", "4e", 0.1625, 0.2101, 0.4962], ["H", "4e", 0.1819, 0.2176, 0.8015], ["H", "4e", 0.2873, 0.6838, 0.7621], ["H", "4e", 0.3297, 0.0608, 0.3643], ["H", "4e", 0.3203, 0.7424, 0.4801], ["O", "4e", 0.0511, 0.5022, 0.2349], ["O", "4e", 0.3741, 0.6397, 0.2852], ["O", "4e", 0.432, 0.0532, 0.7724]], "relaxed_in": "r²SCAN+rVV10", "starting_structure": "a measured one from the Crystallography Open Database"}, "values": {"band_gap_eV": 7.84, "gap_type": "indirect", "valence_top_at": "zone-boundary point k = (0.5, 0.5, 0)", "conduction_bottom_at": "Γ", "least_direct_gap_eV": 7.93, "least_direct_gap_at": "Γ", "band_gap_with_spin_orbit_eV": 7.84}, "ground_state": {"method": "r²SCAN+rVV10", "program": "dft", "energy_above_hull_meV_per_atom": 209, "band_gap_eV": 6.51, "magnetic_order": "none"}, "notes_on_the_results": {"notes": ["Spin–orbit coupling doesn't change the gap in r²SCAN on this structure, and so is taken not to change HSE06's.", "The remaining notes are on the crystal's structure and ground state.", "Its volume ends 8% smaller than in the measured structure from which it began. The calculation leaves out thermal and zero-point expansion.", "Learned potentials relaxed some other structures of this formula and put them higher, and DFT didn't calculate them, so one may still be lower."]}, "run_times": {"this_property": ["HSE06 single point with band energies (52 atoms, 12 k-points, bands at 7 k-points): 16 s on 16 vCPUs (AMD EPYC).", "r²SCAN single point, 2 runs (52 atoms): 15 s (20 k-points) and 23 s (108 k-points) on 4 vCPUs.", "r²SCAN single point with band energies, 3 runs (52 atoms, 20 k-points): from 19 s (bands at 27 k-points) to 86 s (bands at 81 k-points) on 4 vCPUs, summing to 2.2 min.", "r²SCAN+SOC single point with band energies (52 atoms, 20 k-points, with a search for the band edges over many further k-points): 23 s on 16 vCPUs (Intel Xeon).", "Together these used 22 vCPU-minutes.", "Of these, the runs added for a study of the band edges with spin–orbit coupling (methods run: r²SCAN, r²SCAN+SOC) used 17 vCPU-minutes.", "A calculation may also rest on runs that weren't added for it."]}}